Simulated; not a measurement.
{"material": "Cmcm Pd₃Te₂(021) on I4/mcm Ta₂Ni(211)", "family": "joints between two conductors", "design": {"substrate": "Ta2Ni", "film": "Pd3Te2", "fit": 1}, "method": "One abrupt interface between two stoichiometric slabs in vacuum, at 0 K, with the film strained to the substrate. Indices are on the axes of each space group's standard setting. Each crystal was relaxed beforehand in r²SCAN+rVV10 in VASP. The learned potential PET-MAD ranked its faces and endings, and with D3 chose the arrangement, and but for magnetic metals and some other magnets set the film's thinning and inner displacements and each slab's far face, which DFT holds as they are. r²SCAN+rVV10 in our DFT code (PAW, 480 eV, dipole correction) relaxed up to 6 Å on each side of the interface, and the same atoms of each slab alone, for up to three pairs of endings. The values are those of the pair with the highest work of separation less the cost of its two cuts, which is the potential's less what the bare slabs gain in DFT.", "check_against_measurements": {"summary": "The works were compared with published values for 30 pairs. The 6 pairs of solid elements, whose values rest on estimated surface energies, were 0.27 J/m² off (root mean square), but the 24 of a metal on a carbide, nitride or boride, mostly measured as liquid drops and then raised by 28% (the median by which the solid metals' calculated surface energies exceed their liquids' measured surface tensions), were 1.3 J/m² too high on average, and their differences hardly beat predicting none (1.15 against 1.26 J/m²). The work functions of 41 faces, nearly all of elements, were 0.31 eV off, and 0.11 eV too low on average. Works between other compounds, and the distance, are unchecked. About a fifth of the library was added after this comparison: most of its magnets, ordered alloys and semimetals, every crystal of over 24 atoms, and those with Pr, Nd or a noble gas.", "properties": {"work of separation": {"bar": "missed, with an error in a change of 1.18 J/m², against a bar of 0.45 and 1.44 for predicting no change", "least_change_taken_as_resolved": "1.45 J/m²"}, "contact potential": {"bar": "missed, with an error in a change of 0.41 eV, against a bar of 0.30 and 0.82 for predicting no change", "least_change_taken_as_resolved": "0.45 eV"}}}, "warnings": ["Nothing tests how far the two crystals would react in time, or whether this interface could be grown. Other faces, endings or oxygen contents can give very different values."], "caution": "Some of these results are doubtful; see the notes after them.", "substrate": {"formula": "Ta2Ni", "space_group": "I4/mcm", "lattice_lengths_A": [6.167, 6.167, 4.831], "face": "(211)", "cells_in_the_ending": 1, "outer_planes_before_relaxing": "Ta, Ta₂ at 0.4 Å, TaNi at 0.9 Å, TaNi at 2.3 Å", "on_the_relaxed_bare_face": "each element's outermost atom lies at a depth of 0.0 Å for Ta and 0.7 Å for Ni", "bare_work_function_eV": 4.29}, "film": {"formula": "Pd3Te2", "space_group": "Cmcm", "lattice_lengths_A": [3.875, 12.691, 7.969], "face": "(021)", "cells_in_the_ending": 1, "outer_planes_before_relaxing": "Pd₂Te, Pd at 1.0 Å, Te at 1.6 Å, Pd at 2.1 Å", "on_the_relaxed_bare_face": "each element's outermost atom lies at a depth of 0.0 Å for Te and 1.0 Å for Pd", "note": "The lattice lengths are the unstrained crystal's, and the bare levels the strained film's.", "bare_work_function_eV": 4.8}, "fit": "2 cells of Pd₃Te₂(021) on 2 of Ta₂Ni(211), with [100] along [01-1], in 76.7 Å² and 120 atoms; the film is strained by +1.1% and −3.9% in the plane and +1.9% along its normal", "values": {"work_of_separation_J_per_m2": 3.78, "shortest_distance_across_A": 2.54, "contact_potential_eV": 0.5}, "standard_errors": {}, "definitions": {"work_of_separation_J_per_m2": "The energy to part the interface into two relaxed slabs, with the film still strained.", "shortest_distance_across_A": "The shortest distance between an atom of the substrate and one of the film.", "contact_potential_eV": "The film's work function less the substrate's, on the bare faces that join."}, "search": ["the learned potential PET-MAD, with D3's dispersion, relaxed 126 placings of 9 pairs of endings, and has a work of separation of 4.01 J/m² for this one", "Ta₂Ni ends, before relaxing and in one cell of its face, in Ta, Ta₂ at 0.4 Å, TaNi at 0.9 Å, TaNi at 2.3 Å", "Pd₃Te₂ ends, before relaxing and in one cell of its face, in Pd₂Te, Pd at 1.0 Å, Te at 1.6 Å, Pd at 2.1 Å"], "other_endings": ["in the same DFT with Ta₂Ni ending in TaNi, Ta₂ at 0.6 Å, TaNi at 1.1 Å, TaNi at 2.5 Å, which ranks 0.14 J/m² behind: contact potential +0.24 eV and work of separation 3.44 J/m², with a bare work function of 4.56 eV for Ta₂Ni and Te–Ni nearest across (its joined cell's furthest atom, of Pd, moved 1.37 Å; less sure, for a rearranged joined cell and a rearranged bare slab)", "in the same DFT with Ta₂Ni ending in Ni, TaNi at 1.3 Å, Ta₂ at 1.8 Å, TaNi at 2.3 Å, which ranks 0.20 J/m² behind: contact potential +0.47 eV and work of separation 3.58 J/m², with a bare work function of 4.32 eV for Ta₂Ni and Te–Ni nearest across (its joined cell's furthest atom, of Pd, moved 1.88 Å; less sure, for a rearranged joined cell and a rearranged bare slab)"], "bonding": "shortest distance across 2.54 Å (Te–Ni, the film's atom first); contacts within 1.17 times their covalent radii and 0.7 Å of both atoms' shortest: Te–Ni 1.3 per nm² at 2.54 Å, Pd–Ni 3.9 per nm² at 2.56–3.07 Å, Pd–Ta 26.1 per nm² at 2.56–3.14 Å, Te–Ta 13.0 per nm² at 2.75–3.24 Å", "structure": {"cell_A": [[-1.473, 7.694, 0.0], [-9.97, 0.0, 0.0], [0.0, 0.0, 40.32]], "symbols": "Ni Ni Ta Ta Ta Ta Ni Ni Ta Ta Ta Ta Ni Ni Ta Ta Ta Ta Ni Ni Ta Ta Ta Ta Ni Ni Ta Ta Ta Ta Ni Ni Ta Ta Ta Ta Ni Ni Ta Ta Ta Ta Ni Ni Ta Ta Ta Ta Ni Ni Ta Ta Ta Ta Ni Ni Ta Ta Ta Ta Te Pd Te Pd Pd Te Pd Pd Te Pd Te Pd Te Pd Pd Te Pd Pd Te Pd Te Pd Te Pd Pd Te Pd Pd Te Pd Te Pd Te Pd Pd Te Pd Pd Te Pd Te Pd Te Pd Pd Te Pd Pd Te Pd Te Pd Te Pd Pd Te Pd Pd Te Pd", "substrate_atoms": 60, "positions_from_the_learned_potential_A": [[-4.61, 3.03, 6.83], [-0.81, 1.19, 7.79], [-3.38, 4.68, 8.2], [-6.05, 6.7, 8.47], [-3.31, 1.68, 8.47], [-0.97, 3.59, 8.84], [-3.57, 7.12, 8.86], [-4.69, 5.39, 10.18], [-0.78, 1.19, 10.39], [-3.36, 3.16, 10.74], [-2.22, 5.83, 10.83], [-3.33, 0.11, 11.14], [-0.87, 3.63, 11.38], [-2.06, 1.88, 12.55], [-4.59, 5.41, 12.77], [-2.22, 7.4, 13.11], [-4.55, 2.31, 13.2], [-2.18, 4.3, 13.52], [-3.23, 0.13, 13.75], [-5.88, 6.08, 14.92], [-1.96, 1.91, 15.17], [-4.55, 3.9, 15.47], [-3.42, 6.56, 15.61], [-4.51, 0.8, 15.92], [-2.1, 4.34, 16.1], [-3.25, 2.58, 17.33], [-5.82, 6.14, 17.5], [-2.04, 0.4, 17.87], [-0.79, 3.17, 17.9], [-3.43, 4.95, 18.2], [-9.59, 3.03, 6.83], [-5.79, 1.19, 7.79], [-8.36, 4.68, 8.2], [-11.04, 6.7, 8.47], [-8.29, 1.68, 8.47], [-5.96, 3.59, 8.84], [-8.55, 7.12, 8.86], [-9.67, 5.39, 10.18], [-5.77, 1.19, 10.39], [-8.34, 3.16, 10.74], [-7.2, 5.83, 10.83], [-8.32, 0.11, 11.14], [-5.86, 3.63, 11.38], [-7.04, 1.88, 12.55], [-9.58, 5.41, 12.77], [-7.2, 7.39, 13.09], [-9.54, 2.31, 13.21], [-7.17, 4.3, 13.51], [-8.23, 0.13, 13.74], [-10.89, 6.08, 14.93], [-6.95, 1.89, 15.15], [-9.54, 3.87, 15.49], [-8.38, 6.5, 15.53], [-9.52, 0.81, 15.93], [-7.03, 4.3, 16.08], [-8.17, 2.56, 17.38], [-10.83, 6.11, 17.46], [-6.88, 0.29, 17.75], [-5.7, 3.01, 17.85], [-8.31, 4.95, 18.08], [-8.42, 3.55, 33.49], [-10.38, 5.16, 32.61], [-5.42, 6.19, 32.71], [-3.34, 4.6, 32.23], [-7.84, 5.67, 31.68], [-1.37, 2.98, 31.32], [-5.46, 4.14, 30.58], [-10.03, 5.25, 29.81], [-7.89, 3.67, 29.81], [-2.88, 4.64, 29.48], [-4.98, 6.22, 28.66], [-6.3, 3.97, 27.7], [-1.29, 5.0, 27.44], [-9.1, 3.44, 27.38], [-3.76, 4.45, 26.61], [-7.88, 5.64, 26.09], [-1.3, 2.99, 25.58], [-5.93, 4.0, 24.8], [-4.51, 6.29, 24.74], [-8.69, 3.49, 24.56], [-10.81, 5.08, 23.76], [-2.23, 2.69, 22.59], [-7.34, 3.87, 22.21], [-5.83, 6.1, 22.34], [-9.8, 2.71, 20.98], [-2.93, 0.4, 21.05], [-7.69, 6.75, 20.07], [-2.51, 2.66, 19.78], [-10.04, 5.21, 20.21], [-5.98, 4.66, 19.82], [-9.15, 7.4, 33.49], [-9.64, 1.31, 32.61], [-4.68, 2.34, 32.71], [-2.61, 0.75, 32.23], [-7.1, 1.82, 31.68], [-2.1, 6.83, 31.32], [-4.72, 0.3, 30.58], [-9.29, 1.41, 29.81], [-8.63, 7.51, 29.81], [-2.14, 0.8, 29.48], [-4.24, 2.38, 28.66], [-5.56, 0.12, 27.7], [-0.55, 1.16, 27.44], [-9.84, 7.29, 27.38], [-3.02, 0.6, 26.61], [-7.14, 1.8, 26.09], [-2.04, 6.84, 25.58], [-5.19, 0.16, 24.8], [-3.77, 2.44, 24.74], [-9.45, 7.36, 24.48], [-10.02, 1.36, 23.45], [-2.8, 6.71, 22.77], [-6.3, 0.25, 22.42], [-5.07, 2.53, 22.1], [-10.22, 7.68, 21.61], [-3.66, 4.62, 21.17], [-6.98, 1.96, 20.01], [-2.31, 6.69, 20.0], [-9.36, 0.96, 18.93], [-4.52, 0.84, 18.88]], "relaxed_positions_A": [[-4.61, 3.03, 6.83], [-0.81, 1.19, 7.79], [-3.38, 4.68, 8.2], [-6.05, 6.7, 8.47], [-3.31, 1.68, 8.47], [-0.97, 3.59, 8.84], [-3.57, 7.12, 8.86], [-4.69, 5.39, 10.18], [-0.78, 1.19, 10.39], [-3.36, 3.16, 10.74], [-2.22, 5.83, 10.83], [-3.33, 0.11, 11.14], [-0.87, 3.63, 11.38], [-2.06, 1.88, 12.55], [-4.59, 5.41, 12.77], [-2.22, 7.39, 13.12], [-4.55, 2.32, 13.23], [-2.16, 4.3, 13.53], [-3.22, 0.14, 13.77], [-5.87, 6.11, 14.96], [-1.94, 1.94, 15.2], [-4.53, 3.95, 15.48], [-3.39, 6.59, 15.67], [-4.5, 0.85, 15.94], [-2.08, 4.36, 16.14], [-3.23, 2.61, 17.36], [-5.79, 6.26, 17.57], [-1.99, 0.43, 17.96], [-0.78, 3.21, 17.94], [-3.44, 4.99, 18.27], [-9.59, 3.03, 6.83], [-5.79, 1.19, 7.79], [-8.36, 4.68, 8.2], [-11.04, 6.7, 8.47], [-8.29, 1.68, 8.47], [-5.96, 3.59, 8.84], [-8.55, 7.12, 8.86], [-9.67, 5.39, 10.18], [-5.77, 1.19, 10.39], [-8.34, 3.16, 10.74], [-7.2, 5.83, 10.83], [-8.32, 0.11, 11.14], [-5.86, 3.63, 11.38], [-7.04, 1.88, 12.55], [-9.58, 5.41, 12.77], [-7.19, 7.39, 13.1], [-9.54, 2.32, 13.24], [-7.15, 4.31, 13.52], [-8.22, 0.14, 13.76], [-10.88, 6.09, 14.95], [-6.94, 1.93, 15.17], [-9.52, 3.91, 15.51], [-8.37, 6.56, 15.57], [-9.5, 0.82, 15.97], [-7.0, 4.35, 16.12], [-8.17, 2.63, 17.4], [-10.82, 6.12, 17.5], [-6.84, 0.35, 17.81], [-5.72, 3.04, 17.89], [-8.26, 5.03, 18.11], [-8.37, 3.52, 33.56], [-10.34, 5.13, 32.69], [-5.37, 6.16, 32.79], [-3.3, 4.57, 32.31], [-7.79, 5.65, 31.75], [-1.32, 2.96, 31.4], [-5.41, 4.12, 30.66], [-9.98, 5.23, 29.88], [-7.85, 3.64, 29.89], [-2.84, 4.62, 29.56], [-4.93, 6.2, 28.74], [-6.25, 3.94, 27.78], [-1.24, 4.98, 27.52], [-9.05, 3.41, 27.46], [-3.71, 4.42, 26.68], [-7.83, 5.62, 26.17], [-1.26, 2.97, 25.66], [-5.88, 3.98, 24.88], [-4.46, 6.26, 24.82], [-8.65, 3.47, 24.62], [-10.78, 5.01, 23.81], [-2.22, 2.67, 22.66], [-7.37, 3.89, 22.26], [-5.77, 6.08, 22.38], [-9.8, 2.73, 21.1], [-2.85, 0.4, 21.09], [-7.6, 6.83, 20.07], [-2.46, 2.68, 19.8], [-10.01, 5.22, 20.22], [-5.95, 4.68, 19.86], [-9.11, 7.37, 33.56], [-9.6, 1.29, 32.69], [-4.64, 2.31, 32.79], [-2.56, 0.73, 32.31], [-7.05, 1.8, 31.75], [-2.06, 6.81, 31.4], [-4.68, 0.27, 30.66], [-9.24, 1.38, 29.88], [-8.58, 7.49, 29.89], [-2.1, 0.77, 29.56], [-4.2, 2.35, 28.74], [-5.52, 0.09, 27.78], [-0.51, 1.13, 27.52], [-9.79, 7.26, 27.46], [-2.97, 0.58, 26.68], [-7.1, 1.77, 26.17], [-1.99, 6.81, 25.66], [-5.15, 0.13, 24.88], [-3.72, 2.41, 24.82], [-9.42, 7.3, 24.55], [-9.99, 1.33, 23.52], [-2.74, 6.67, 22.84], [-6.24, 0.22, 22.5], [-5.09, 2.58, 22.3], [-10.16, 7.68, 21.67], [-3.66, 4.59, 21.23], [-6.87, 1.98, 20.1], [-2.25, 6.68, 20.05], [-9.3, 1.0, 18.99], [-4.46, 0.93, 18.94]], "largest_force_eV_per_A": 0.041}, "notes_on_the_results": {"warnings": ["The joined cell has rearranged, moving an atom of Pd in Pd₃Te₂ by 1.6 Å, and another search could end elsewhere.", "Alone, the slab of Pd₃Te₂ has rearranged, moving an atom of Pd by 2.7 Å. Its bare levels are that slab's, and the work is measured against it."]}, "run_times": ["structure search with the learned potential PET-MAD and D3 (120 atoms): 374 s on 16 vCPUs (Intel Xeon).", "r²SCAN+rVV10 relaxation of a slab in our DFT code, 7 runs (60 to 120 atoms): 83 to 362 s each on 16 vCPUs (AMD EPYC, Intel Xeon).", "r²SCAN+rVV10 single point of a slab in our DFT code, 7 runs (60 to 120 atoms): 56 to 620 s each on 16 vCPUs (AMD EPYC, Intel Xeon)."]}